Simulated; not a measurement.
{"formula": "Ba2Mn(OH)6", "space_group": "P2_1/c", "property": "shifts of the vibrations at Γ with pressure", "method": {"name": "harmonic modes at Γ, from force constants by displacements in r²SCAN+U, in cells with 2% less and more volume, with the shape and atoms relaxed, in the same magnetic order", "program": "The DFT code, with our own scripts for the modes and their slopes", "known_error": "We haven't tested a magnet's slopes against measurement, but in 14 insulators without moments, half of 62 measured slopes, all under 10 cm⁻¹ per GPa, were met within 0.4."}, "notes": ["A Grüneisen parameter is −d ln ν/d ln V, and a slope is that times the frequency over the bulk modulus, both at zero pressure and 0 K.", "In our tests, two codes' Grüneisen parameters differed by up to 0.15 for lines above 170 cm⁻¹, and mostly by up to 0.4 for those from 90 to 150, and none under 90 was compared. For a line near 90 cm⁻¹ that pressure softens fast, they were −5.9 and −4.4.", "Polar modes are taken at their transverse frequencies.", "The cell's angles change too, so the axes' changes needn't add up to the volume's.", "The remaining notes are on the crystal's structure and ground state.", "In our tests on oxides of divalent Mn or Ni, the gap in r²SCAN with a U was mostly too narrow, by up to 1.8 eV.", "r²SCAN+U can choose the wrong magnetic order, or give one to a crystal that really has none."], "structure": {"cell": {"a": 6.031, "b": 6.395, "c": 10.409, "beta": 124.83}, "sites": [["Ba", "4e", 0.27, 0.0619, 0.7467], ["Mn", "2a", 0, 0, 0], ["O", "4e", 0.1671, 0.0198, 0.2493], ["O", "4e", 0.2226, 0.7205, 0.0379], ["O", "4e", 0.3598, 0.2138, 0.0458], ["H", "4e", 0.3175, 0.5733, 0.8154], ["H", "4e", 0.3157, 0.7109, -0.0127], ["H", "4e", 0.284, 0.174, 0.4697]], "relaxed_in": "r²SCAN+U (U = 1.7 eV on Mn)", "starting_structure": "a measured one from the Crystallography Open Database"}, "values": {"highest_mode_slope_cm-1_per_GPa": -6.9, "highest_mode_gruneisen_parameter": -0.08, "least_gruneisen_parameter_of_modes_from_50_cm-1": -0.2, "modes": [{"frequency_cm-1": 65, "symmetry": "Ag", "allowed_in": "Raman", "gruneisen_parameter": 0.6, "slope_cm-1_per_GPa": 0.8, "kinetic_energy_and_motion": "Ba 92%"}, {"frequency_cm-1": 73, "symmetry": "Au", "allowed_in": "infrared", "gruneisen_parameter": 1.1, "slope_cm-1_per_GPa": 1.9, "kinetic_energy_and_motion": "Ba 82%"}, {"frequency_cm-1": 73, "symmetry": "Bg", "allowed_in": "Raman", "gruneisen_parameter": 1.2, "slope_cm-1_per_GPa": 2.0, "kinetic_energy_and_motion": "Ba 93%"}, {"frequency_cm-1": 77, "symmetry": "Bu", "allowed_in": "infrared", "gruneisen_parameter": 1.2, "slope_cm-1_per_GPa": 2.1, "kinetic_energy_and_motion": "Ba 64%, Mn 23%"}, {"frequency_cm-1": 83, "symmetry": "Au", "allowed_in": "infrared", "gruneisen_parameter": 1.2, "slope_cm-1_per_GPa": 2.3, "kinetic_energy_and_motion": "Ba 81%"}, {"frequency_cm-1": 88, "symmetry": "Ag", "allowed_in": "Raman", "gruneisen_parameter": 1.0, "slope_cm-1_per_GPa": 1.9, "kinetic_energy_and_motion": "Ba 95%"}, {"frequency_cm-1": 96, "symmetry": "Ag", "allowed_in": "Raman", "gruneisen_parameter": 1.6, "slope_cm-1_per_GPa": 3.4, "kinetic_energy_and_motion": "Ba 96%"}, {"frequency_cm-1": 97, "symmetry": "Bg", "allowed_in": "Raman", "gruneisen_parameter": 0.6, "slope_cm-1_per_GPa": 1.4, "kinetic_energy_and_motion": "Ba 95%"}, {"frequency_cm-1": 112, "symmetry": "Bg", "allowed_in": "Raman", "gruneisen_parameter": 1.5, "slope_cm-1_per_GPa": 3.9, "kinetic_energy_and_motion": "Ba 89%"}, {"frequency_cm-1": 112, "symmetry": "Au", "allowed_in": "infrared", "gruneisen_parameter": 1.5, "slope_cm-1_per_GPa": 3.7, "kinetic_energy_and_motion": "Mn 64%, O 25%"}, {"frequency_cm-1": 116, "symmetry": "Bu", "allowed_in": "infrared", "gruneisen_parameter": 2.1, "slope_cm-1_per_GPa": 5.7, "kinetic_energy_and_motion": "Mn 37%, O 33%, Ba 29%"}, {"frequency_cm-1": 128, "symmetry": "Bu", "allowed_in": "infrared", "gruneisen_parameter": 2.0, "slope_cm-1_per_GPa": 5.8, "kinetic_energy_and_motion": "O 48%, Ba 28%, Mn 22%"}, {"frequency_cm-1": 131, "symmetry": "Au", "allowed_in": "infrared", "gruneisen_parameter": 1.6, "slope_cm-1_per_GPa": 4.9, "kinetic_energy_and_motion": "O 43%, Mn 37%, Ba 19%"}, {"frequency_cm-1": 136, "symmetry": "Bu", "allowed_in": "infrared", "gruneisen_parameter": 1.1, "slope_cm-1_per_GPa": 3.5, "kinetic_energy_and_motion": "Mn 40%, O 37%, Ba 21%"}, {"frequency_cm-1": 151, "symmetry": "Au", "allowed_in": "infrared", "gruneisen_parameter": 1.3, "slope_cm-1_per_GPa": 4.5, "kinetic_energy_and_motion": "O 53%, Mn 25%, Ba 22%"}, {"frequency_cm-1": 155, "symmetry": "Ag", "allowed_in": "Raman", "gruneisen_parameter": 1.9, "slope_cm-1_per_GPa": 6.9, "kinetic_energy_and_motion": "O 97%; shifts OH groups"}, {"frequency_cm-1": 156, "symmetry": "Bu", "allowed_in": "infrared", "gruneisen_parameter": 1.5, "slope_cm-1_per_GPa": 5.5, "kinetic_energy_and_motion": "Mn 46%, O 39%; stretches Mn–O"}, {"frequency_cm-1": 164, "symmetry": "Bg", "allowed_in": "Raman", "gruneisen_parameter": 0.9, "slope_cm-1_per_GPa": 3.3, "kinetic_energy_and_motion": "O 98%; shifts OH groups"}, {"frequency_cm-1": 165, "symmetry": "Ag", "allowed_in": "Raman", "gruneisen_parameter": 1.6, "slope_cm-1_per_GPa": 6.0, "kinetic_energy_and_motion": "O 96%; shifts OH groups"}, {"frequency_cm-1": 165, "symmetry": "Au", "allowed_in": "infrared", "gruneisen_parameter": 1.7, "slope_cm-1_per_GPa": 6.4, "kinetic_energy_and_motion": "Mn 44%, O 42%; stretches Mn–O"}, {"frequency_cm-1": 177, "symmetry": "Bg", "allowed_in": "Raman", "gruneisen_parameter": 1.47, "slope_cm-1_per_GPa": 6.0, "kinetic_energy_and_motion": "O 95%; shifts OH groups"}, {"frequency_cm-1": 180, "symmetry": "Bg", "allowed_in": "Raman", "gruneisen_parameter": 1.64, "slope_cm-1_per_GPa": 6.8, "kinetic_energy_and_motion": "O 98%; shifts OH groups"}, {"frequency_cm-1": 194, "symmetry": "Au", "allowed_in": "infrared", "gruneisen_parameter": 1.7, "slope_cm-1_per_GPa": 7.6, "kinetic_energy_and_motion": "O 91%; shifts OH groups"}, {"frequency_cm-1": 195, "symmetry": "Bu", "allowed_in": "infrared", "gruneisen_parameter": 1.64, "slope_cm-1_per_GPa": 7.3, "kinetic_energy_and_motion": "O 94%; shifts OH groups"}, {"frequency_cm-1": 198, "symmetry": "Ag", "allowed_in": "Raman", "gruneisen_parameter": 1.51, "slope_cm-1_per_GPa": 6.9, "kinetic_energy_and_motion": "O 94%; shifts OH groups"}, {"frequency_cm-1": 209, "symmetry": "Au", "allowed_in": "infrared", "gruneisen_parameter": 1.03, "slope_cm-1_per_GPa": 5.0, "kinetic_energy_and_motion": "O 88%; shifts OH groups"}, {"frequency_cm-1": 210, "symmetry": "Bg", "allowed_in": "Raman", "gruneisen_parameter": 1.97, "slope_cm-1_per_GPa": 9.5, "kinetic_energy_and_motion": "O 87%; shifts OH groups"}, {"frequency_cm-1": 210, "symmetry": "Bu", "allowed_in": "infrared", "gruneisen_parameter": 1.02, "slope_cm-1_per_GPa": 4.9, "kinetic_energy_and_motion": "O 86%; shifts OH groups"}, {"frequency_cm-1": 216, "symmetry": "Ag", "allowed_in": "Raman", "gruneisen_parameter": 1.48, "slope_cm-1_per_GPa": 7.3, "kinetic_energy_and_motion": "O 90%; shifts OH groups"}, {"frequency_cm-1": 222, "symmetry": "Bu", "allowed_in": "infrared", "gruneisen_parameter": 1.19, "slope_cm-1_per_GPa": 6.0, "kinetic_energy_and_motion": "O 74%, Mn 22%; shifts OH groups"}, {"frequency_cm-1": 225, "symmetry": "Ag", "allowed_in": "Raman", "gruneisen_parameter": 1.32, "slope_cm-1_per_GPa": 6.8, "kinetic_energy_and_motion": "O 92%; shifts OH groups"}, {"frequency_cm-1": 228, "symmetry": "Ag", "allowed_in": "Raman", "gruneisen_parameter": 0.9, "slope_cm-1_per_GPa": 4.7, "kinetic_energy_and_motion": "O 97%; shifts OH groups"}, {"frequency_cm-1": 233, "symmetry": "Au", "allowed_in": "infrared", "gruneisen_parameter": 1.7, "slope_cm-1_per_GPa": 9.1, "kinetic_energy_and_motion": "O 91%; shifts OH groups"}, {"frequency_cm-1": 246, "symmetry": "Bg", "allowed_in": "Raman", "gruneisen_parameter": 1.1, "slope_cm-1_per_GPa": 6.2, "kinetic_energy_and_motion": "O 94%; shifts OH groups"}, {"frequency_cm-1": 251, "symmetry": "Bu", "allowed_in": "infrared", "gruneisen_parameter": 0.99, "slope_cm-1_per_GPa": 5.7, "kinetic_energy_and_motion": "O 70%, Mn 22%; shifts OH groups"}, {"frequency_cm-1": 252, "symmetry": "Au", "allowed_in": "infrared", "gruneisen_parameter": 0.86, "slope_cm-1_per_GPa": 5.0, "kinetic_energy_and_motion": "O 69%, Mn 27%; shifts OH groups"}, {"frequency_cm-1": 259, "symmetry": "Bu", "allowed_in": "infrared", "gruneisen_parameter": 0.85, "slope_cm-1_per_GPa": 5.1, "kinetic_energy_and_motion": "O 88%; shifts OH groups"}, {"frequency_cm-1": 267, "symmetry": "Ag", "allowed_in": "Raman", "gruneisen_parameter": 1.36, "slope_cm-1_per_GPa": 8.3, "kinetic_energy_and_motion": "O 93%; shifts OH groups"}, {"frequency_cm-1": 268, "symmetry": "Au", "allowed_in": "infrared", "gruneisen_parameter": 1.18, "slope_cm-1_per_GPa": 7.2, "kinetic_energy_and_motion": "O 89%; shifts OH groups"}, {"frequency_cm-1": 280, "symmetry": "Bg", "allowed_in": "Raman", "gruneisen_parameter": 0.98, "slope_cm-1_per_GPa": 6.3, "kinetic_energy_and_motion": "O 91%; shifts OH groups"}, {"frequency_cm-1": 285, "symmetry": "Ag", "allowed_in": "Raman", "gruneisen_parameter": 1.27, "slope_cm-1_per_GPa": 8.3, "kinetic_energy_and_motion": "O 92%; shifts OH groups"}, {"frequency_cm-1": 291, "symmetry": "Au", "allowed_in": "infrared", "gruneisen_parameter": 0.87, "slope_cm-1_per_GPa": 5.8, "kinetic_energy_and_motion": "O 90%; shifts OH groups"}, {"frequency_cm-1": 307, "symmetry": "Bg", "allowed_in": "Raman", "gruneisen_parameter": 1.01, "slope_cm-1_per_GPa": 7.1, "kinetic_energy_and_motion": "O 91%; shifts OH groups"}, {"frequency_cm-1": 310, "symmetry": "Bu", "allowed_in": "infrared", "gruneisen_parameter": 0.7, "slope_cm-1_per_GPa": 5.0, "kinetic_energy_and_motion": "O 77%, Mn 16%; shifts OH groups"}, {"frequency_cm-1": 322, "symmetry": "Au", "allowed_in": "infrared", "gruneisen_parameter": 1.17, "slope_cm-1_per_GPa": 8.6, "kinetic_energy_and_motion": "O 69%, Mn 25%; shifts OH groups"}, {"frequency_cm-1": 326, "symmetry": "Bg", "allowed_in": "Raman", "gruneisen_parameter": 1.43, "slope_cm-1_per_GPa": 10.7, "kinetic_energy_and_motion": "O 91%; shifts OH groups"}, {"frequency_cm-1": 331, "symmetry": "Bu", "allowed_in": "infrared", "gruneisen_parameter": 1.28, "slope_cm-1_per_GPa": 9.7, "kinetic_energy_and_motion": "O 82%; shifts OH groups"}, {"frequency_cm-1": 377, "symmetry": "Bu", "allowed_in": "infrared", "gruneisen_parameter": 1.36, "slope_cm-1_per_GPa": 11.7, "kinetic_energy_and_motion": "O 78%, Mn 19%; shifts OH groups"}, {"frequency_cm-1": 378, "symmetry": "Au", "allowed_in": "infrared", "gruneisen_parameter": 1.33, "slope_cm-1_per_GPa": 11.5, "kinetic_energy_and_motion": "O 75%, Mn 22%; shifts OH groups"}, {"frequency_cm-1": 386, "symmetry": "Bg", "allowed_in": "Raman", "gruneisen_parameter": 0.85, "slope_cm-1_per_GPa": 7.5, "kinetic_energy_and_motion": "O 95%; shifts OH groups"}, {"frequency_cm-1": 394, "symmetry": "Ag", "allowed_in": "Raman", "gruneisen_parameter": 1.14, "slope_cm-1_per_GPa": 10.2, "kinetic_energy_and_motion": "O 97%; shifts OH groups"}, {"frequency_cm-1": 571, "symmetry": "Ag", "allowed_in": "Raman", "gruneisen_parameter": 0.8, "slope_cm-1_per_GPa": 10.4, "kinetic_energy_and_motion": "H 98%; turns OH groups"}, {"frequency_cm-1": 585, "symmetry": "Bg", "allowed_in": "Raman", "gruneisen_parameter": 0.79, "slope_cm-1_per_GPa": 10.6, "kinetic_energy_and_motion": "H 97%; turns OH groups"}, {"frequency_cm-1": 606, "symmetry": "Bu", "allowed_in": "infrared", "gruneisen_parameter": 0.33, "slope_cm-1_per_GPa": 4.5, "kinetic_energy_and_motion": "H 98%; turns OH groups"}, {"frequency_cm-1": 608, "symmetry": "Bg", "allowed_in": "Raman", "gruneisen_parameter": 0.79, "slope_cm-1_per_GPa": 11.0, "kinetic_energy_and_motion": "H 96%; turns OH groups"}, {"frequency_cm-1": 614, "symmetry": "Au", "allowed_in": "infrared", "gruneisen_parameter": 0.29, "slope_cm-1_per_GPa": 4.0, "kinetic_energy_and_motion": "H 99%; turns OH groups"}, {"frequency_cm-1": 630, "symmetry": "Ag", "allowed_in": "Raman", "gruneisen_parameter": 0.88, "slope_cm-1_per_GPa": 12.7, "kinetic_energy_and_motion": "H 96%; turns OH groups"}, {"frequency_cm-1": 643, "symmetry": "Au", "allowed_in": "infrared", "gruneisen_parameter": 0.84, "slope_cm-1_per_GPa": 12.4, "kinetic_energy_and_motion": "H 92%; turns OH groups"}, {"frequency_cm-1": 643, "symmetry": "Bu", "allowed_in": "infrared", "gruneisen_parameter": 0.89, "slope_cm-1_per_GPa": 13.2, "kinetic_energy_and_motion": "H 94%; turns OH groups"}, {"frequency_cm-1": 646, "symmetry": "Ag", "allowed_in": "Raman", "gruneisen_parameter": 0.75, "slope_cm-1_per_GPa": 11.1, "kinetic_energy_and_motion": "H 93%; turns OH groups"}, {"frequency_cm-1": 655, "symmetry": "Bg", "allowed_in": "Raman", "gruneisen_parameter": 0.78, "slope_cm-1_per_GPa": 11.7, "kinetic_energy_and_motion": "H 92%; turns OH groups"}, {"frequency_cm-1": 668, "symmetry": "Bu", "allowed_in": "infrared", "gruneisen_parameter": 0.93, "slope_cm-1_per_GPa": 14.3, "kinetic_energy_and_motion": "H 95%; turns OH groups"}, {"frequency_cm-1": 680, "symmetry": "Au", "allowed_in": "infrared", "gruneisen_parameter": 1.02, "slope_cm-1_per_GPa": 15.9, "kinetic_energy_and_motion": "H 94%; turns OH groups"}, {"frequency_cm-1": 731, "symmetry": "Au", "allowed_in": "infrared", "gruneisen_parameter": 1.45, "slope_cm-1_per_GPa": 24.3, "kinetic_energy_and_motion": "H 97%; turns OH groups"}, {"frequency_cm-1": 733, "symmetry": "Ag", "allowed_in": "Raman", "gruneisen_parameter": 0.31, "slope_cm-1_per_GPa": 5.2, "kinetic_energy_and_motion": "H 96%; turns OH groups"}, {"frequency_cm-1": 743, "symmetry": "Bg", "allowed_in": "Raman", "gruneisen_parameter": 0.36, "slope_cm-1_per_GPa": 6.0, "kinetic_energy_and_motion": "H 96%; turns OH groups"}, {"frequency_cm-1": 748, "symmetry": "Bu", "allowed_in": "infrared", "gruneisen_parameter": 1.28, "slope_cm-1_per_GPa": 21.9, "kinetic_energy_and_motion": "H 96%; turns OH groups"}, {"frequency_cm-1": 780, "symmetry": "Bu", "allowed_in": "infrared", "gruneisen_parameter": 0.82, "slope_cm-1_per_GPa": 14.7, "kinetic_energy_and_motion": "H 96%; turns OH groups"}, {"frequency_cm-1": 793, "symmetry": "Au", "allowed_in": "infrared", "gruneisen_parameter": 0.67, "slope_cm-1_per_GPa": 12.1, "kinetic_energy_and_motion": "H 94%; turns OH groups"}, {"frequency_cm-1": 836, "symmetry": "Bg", "allowed_in": "Raman", "gruneisen_parameter": 1.23, "slope_cm-1_per_GPa": 23.6, "kinetic_energy_and_motion": "H 98%; turns OH groups"}, {"frequency_cm-1": 839, "symmetry": "Ag", "allowed_in": "Raman", "gruneisen_parameter": 1.16, "slope_cm-1_per_GPa": 22.4, "kinetic_energy_and_motion": "H 97%; turns OH groups"}, {"frequency_cm-1": 860, "symmetry": "Bu", "allowed_in": "infrared", "gruneisen_parameter": 1.26, "slope_cm-1_per_GPa": 24.8, "kinetic_energy_and_motion": "H 98%; turns OH groups"}, {"frequency_cm-1": 878, "symmetry": "Au", "allowed_in": "infrared", "gruneisen_parameter": 1.16, "slope_cm-1_per_GPa": 23.3, "kinetic_energy_and_motion": "H 97%; turns OH groups"}, {"frequency_cm-1": 897, "symmetry": "Ag", "allowed_in": "Raman", "gruneisen_parameter": 1.53, "slope_cm-1_per_GPa": 31.4, "kinetic_energy_and_motion": "H 98%; turns OH groups"}, {"frequency_cm-1": 906, "symmetry": "Bg", "allowed_in": "Raman", "gruneisen_parameter": 1.39, "slope_cm-1_per_GPa": 28.9, "kinetic_energy_and_motion": "H 97%; turns OH groups"}, {"frequency_cm-1": 3640, "symmetry": "Ag", "allowed_in": "Raman", "gruneisen_parameter": -0.2, "slope_cm-1_per_GPa": -16.8, "kinetic_energy_and_motion": "H 94%; stretches O–H"}, {"frequency_cm-1": 3641, "symmetry": "Bg", "allowed_in": "Raman", "gruneisen_parameter": -0.2, "slope_cm-1_per_GPa": -16.3, "kinetic_energy_and_motion": "H 94%; stretches O–H"}, {"frequency_cm-1": 3647, "symmetry": "Bu", "allowed_in": "infrared", "gruneisen_parameter": -0.2, "slope_cm-1_per_GPa": -16.4, "kinetic_energy_and_motion": "H 94%; stretches O–H"}, {"frequency_cm-1": 3649, "symmetry": "Au", "allowed_in": "infrared", "gruneisen_parameter": -0.19, "slope_cm-1_per_GPa": -16.0, "kinetic_energy_and_motion": "H 94%; stretches O–H"}, {"frequency_cm-1": 3672, "symmetry": "Au", "allowed_in": "infrared", "gruneisen_parameter": -0.1, "slope_cm-1_per_GPa": -8.5, "kinetic_energy_and_motion": "H 94%; stretches O–H"}, {"frequency_cm-1": 3672, "symmetry": "Bu", "allowed_in": "infrared", "gruneisen_parameter": -0.1, "slope_cm-1_per_GPa": -8.6, "kinetic_energy_and_motion": "H 94%; stretches O–H"}, {"frequency_cm-1": 3673, "symmetry": "Ag", "allowed_in": "Raman", "gruneisen_parameter": -0.11, "slope_cm-1_per_GPa": -9.1, "kinetic_energy_and_motion": "H 94%; stretches O–H"}, {"frequency_cm-1": 3677, "symmetry": "Bg", "allowed_in": "Raman", "gruneisen_parameter": -0.1, "slope_cm-1_per_GPa": -8.7, "kinetic_energy_and_motion": "H 94%; stretches O–H"}, {"frequency_cm-1": 3712, "symmetry": "Ag", "allowed_in": "Raman", "gruneisen_parameter": -0.09, "slope_cm-1_per_GPa": -7.3, "kinetic_energy_and_motion": "H 94%; stretches O–H"}, {"frequency_cm-1": 3713, "symmetry": "Bg", "allowed_in": "Raman", "gruneisen_parameter": -0.08, "slope_cm-1_per_GPa": -7.1, "kinetic_energy_and_motion": "H 94%; stretches O–H"}, {"frequency_cm-1": 3714, "symmetry": "Bu", "allowed_in": "infrared", "gruneisen_parameter": -0.08, "slope_cm-1_per_GPa": -7.0, "kinetic_energy_and_motion": "H 94%; stretches O–H"}, {"frequency_cm-1": 3715, "symmetry": "Au", "allowed_in": "infrared", "gruneisen_parameter": -0.08, "slope_cm-1_per_GPa": -6.9, "kinetic_energy_and_motion": "H 94%; stretches O–H"}], "bulk_modulus_GPa": 44, "percent_change_of_axes_for_1_percent_of_volume": {"a": 0.34, "b": 0.43, "c": 0.23}}, "ground_state": {"method": "r²SCAN+U", "program": "dft", "energy_above_hull_meV_per_atom": 0, "magnetic_order": "antiferromagnetic"}, "notes_on_the_results": {"notes": ["A separate calculation of its harmonic spectrum, by frozen waves, found no imaginary mode at its own wavevectors."]}, "run_times": {"this_property": ["r²SCAN+U relaxation in a fixed cell, 5 runs (30 atoms, 120 k-points, spin-polarised): from 47 s (2 steps) to 4.4 min (6 steps) on 16 vCPUs, summing to 10 min.", "r²SCAN+U relaxation in a fixed cell, 4 runs (30 atoms, 120 k-points, spin-polarised, 3 steps): 40 to 63 s each on 16 vCPUs (AMD EPYC), summing to 3.4 min.", "r²SCAN+U finite-difference Γ-point phonons with their ground state, 3 runs (30 atoms, 36 k-points, spin-polarised): 18 to 28 min each on 16 vCPUs (Intel Xeon), summing to 68 min.", "Together these used 22 vCPU-hours."]}}